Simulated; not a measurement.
{"formula": "Y3Au3Bi4", "space_group": "I-43d", "property": "point defect", "of": {"defect": "O on Bi's site"}, "method": {"name": "r²SCAN+rVV10 supercell at one k-point, searched from several starting structures in PBEsol, corrected for its size, and set against HSE06's band edges", "program": "VASP 6.6.1, with our DFT code for the band edges and the permittivity, and pydefect 0.10.1 for the correction"}, "notes": ["Charges from +1 to −3 were calculated, in a supercell of 60 atoms whose images lie 10.1 Å apart. There, at one mean-value k-point, away from Γ, VASP relaxed 21 defect structures with PBEsol, and then, with r²SCAN+rVV10, the best at each charge that the defect held. A relaxation stops, often at its first step in the second functional, once it is predicted to gain under 4 meV more in the first or 8 meV in the second, and that gain is counted. One that runs out of steps may have up to 50 meV left. The size correction (after Kumagai and Oba) uses a static permittivity of 38.", "O₂ is taken as no richer than at 1000 K and 1 bar, and all else is at 0 K.", "The remaining notes are on the crystal's structure and ground state.", "Without spin–orbit coupling, the gap in r²SCAN+rVV10 of a compound of Pb, Bi or Po can be far wider than the real one, as it is in PbTe and Bi₂Te₃.", "With spin–orbit coupling a gap in r²SCAN+rVV10 is usually too narrow, so it needn't be nearer the real one than the gap without."], "caution": "Some of these results are doubtful; see the notes after them.", "values": {"host_band_gap_eV": 0.74, "stable_charges": [1, -1, -2, -3], "further_charges_may_be_stable": true, "transition_levels": [{"charges": "+1/-1", "above_valence_band_eV": 0.24, "below_conduction_band_eV": 0.5}, {"charges": "-1/-2", "above_valence_band_eV": 0.57, "below_conduction_band_eV": 0.18}, {"charges": "-2/-3", "above_valence_band_eV": 0.65, "below_conduction_band_eV": 0.09}], "formation_energy_with_fermi_level_at_valence_band_top_eV": {"+1": 3.61, "0": 3.92, "-1": 4.1, "-2": 4.67, "-3": 5.32}, "formation_energy_with_fermi_level_in_mid_gap_eV": 3.73, "growth_for_these_energies": {"favours_the_defect": "most", "chemical_potentials_from_elements_at_0_K_eV": {"O": -5.15, "Bi": 0.0}, "in_equilibrium_with": ["elemental Bi", "solid YAu₃ from the Materials Project", "solid Y₂BiO₂ from the Materials Project"]}, "unpaired_electrons": {"+1": 0, "-1": 0, "-2": 1, "-3": null}}, "structure": {"cell": {"a": 10.061}, "sites": [["Y", "12a", 0.375, 0, 0.25], ["Au", "12b", 0.875, 0, 0.25], ["Bi", "16c", 0.0904, 0.0904, 0.0904]], "relaxed_in": "r²SCAN+rVV10", "starting_structure": "a calculated one from the Alexandria database"}, "ground_state": {"method": "r²SCAN+rVV10", "program": "our DFT code", "energy_above_hull_meV_per_atom": 0, "magnetic_order": "none"}, "notes_on_the_results": {"notes": ["Aligned by the mean electrostatic potential, HSE06's valence-band top lies 0.11 eV below r²SCAN+rVV10's, and its conduction-band bottom 0.07 eV above r²SCAN+rVV10's, whose gap is 0.57 eV with the supercell's settings. These values leave out spin–orbit coupling, which narrows the ground state's gap by 0.18 eV. Unless it is said below, a deep level stays put while those edges move, so its depth changes by that edge's shift.", "The level (+1/−1) takes more than one electron at once, but there the charge 0 lies 0.06 eV higher, so near that a negative U isn't shown. At a charge of +1 the hole has a wide orbital made of the band's own states, so that hole's energy is counted from the valence-band top, and moves with it from r²SCAN to HSE06.", "At a charge of +1, it has 3 Y at 2.18 Å, where Bi had 3 Au at 2.85 Å and 6 Y at 3.41 to 3.56 Å (of which 3 Y are now 4.61 to 4.65 Å away and 3 Au are now 3.56 Å away), and lies 1.3 Å off the site. At a charge of −1, it has 3 Y at 2.16 Å, where Bi had 3 Au at 2.85 Å and 6 Y at 3.41 to 3.56 Å (of which 3 Y are now 4.61 to 4.70 Å away and 3 Au are now 3.47 to 3.57 Å away), and lies 1.4 Å off the site. At a charge of −2, with one unpaired electron and 51% of the atoms' spin on one Au, four Y and two Bi, it has 3 Y at 2.16 Å, where Bi had 3 Au at 2.85 Å and 6 Y at 3.41 to 3.56 Å (of which 3 Y are now 4.56 to 4.69 Å away and 3 Au are now 3.47 to 3.56 Å away), and lies 1.4 Å off the site, and 3 Y atoms have moved 0.6 to 0.7 Å towards the defect's site. At a charge of −3, it has 3 Y at 2.15 Å, where Bi had 3 Au at 2.85 Å and 6 Y at 3.41 to 3.56 Å (of which 3 Y are now 4.52 to 4.67 Å away and 3 Au are now 3.47 to 3.55 Å away), and lies 1.4 Å off the site, and 3 Y atoms have moved 0.6 to 0.7 Å towards the defect's site.", "The following capture's numbers are only for information, and aren't settled, since a carrier has a wide orbital, which so small a cell confines. At a charge of +1 the defect can capture an electron from the conduction-band bottom, which frees 0.44 eV. The atoms then move, by 3.0 amu^½ Å in mass-weighted distance, and give 0.07 eV to phonons, so the emission peaks at 0.37 eV. They relax too little within the cell for the phonons' energy to be told from noise, but by a classical estimate the band is 0.14 eV wide at half its height at 300 K. As it came, that energy is 13 meV, for a Huang–Rhys factor of 5.6, which is only for information. The two states' parabolas cross 0.49 eV up, which is the classical barrier to capture without light. Any error in HSE06's gap passes into these energies. This capture is at the level (+1/0), 0.31 eV above the valence-band top and 0.44 eV below the conduction-band bottom. That isn't among the levels above, since the state at a charge of 0 misses being stable by 0.06 eV where it comes nearest. In that state, with one unpaired electron and 50% of the atoms' spin on four Y, one Bi, one O and one Au, it has 3 Y at 2.17 Å, where Bi had 3 Au at 2.85 Å and 6 Y at 3.41 to 3.56 Å (of which 3 Y are now 4.62 to 4.65 Å away and 3 Au are now 3.51 to 3.57 Å away), and lies 1.4 Å off the site.", "The spin isn't settled, since with two unpaired electrons the charge of −3 lies only about 0.11 eV higher than with none. That near the conduction-band bottom, and at so high a charge, (−1/−2) and (−2/−3) may not lie in the gap at all, given the error of the correction for the cell's size. Not every starting structure settled in the search for a distortion that traps a hole at a charge of −1, so a lower state at a charge of 0 may have been missed.", "The charge −2 is stable by only 0.04 eV, which is within this method's error, so it may not be stable at all. Each charge's spin was chosen at a k-point that splits degenerate levels, and in PBEsol unless another came close there, so a higher one may be the true one. Only the nearest neighbours are listed, so longer bonds may be left out.", "The remaining notes are on the crystal's structure and ground state.", "The ground state's band edges weren't searched for again with spin–orbit coupling, so its gap with that may be too wide."], "on_the_method": {"known_error": "Twenty donors' levels were 0.15 eV from measured ones on average, but the seven deeper than 0.1 eV were 0.4 off and the worst 1.4; formation energies were 0.5 eV off for Schottky and Frenkel pairs, nearly all in halides, and a like calculation of neutral oxygen vacancies was 0.8 eV off."}}, "run_times": {"this_property": ["Our DFT code, r²SCAN single point, 2 runs (20 atoms): 17 s (3×3×3 k-mesh) and 31 s (5×5×5 k-mesh) on 4 vCPUs (AMD EPYC).", "Our DFT code, r²SCAN single point with band energies, 3 runs (20 atoms, 4×4×4 k-mesh): from 13 s (bands at 20 k-points) to 18 s (bands at 19 k-points) on 16 vCPUs (AMD EPYC), summing to 47 s.", "Our DFT code, r²SCAN single point with band energies (20 atoms, 32 k-points, bands at 4 k-points): 23 s on 4 vCPUs (AMD EPYC).", "Our DFT code, HSE06 single point with band energies (20 atoms, 3×3×3 k-mesh, bands at 3 k-points): 2.8 min on 16 vCPUs (AMD EPYC).", "Our DFT code, r²SCAN DFPT Γ-point phonons, permittivity and Born charges with their ground state (20 atoms, 5×5×5 k-mesh, further k-points of its own for the field's response): 4.3 min on 16 vCPUs (AMD EPYC).", "pydefect, finite-size charge corrections, 26 runs: 2 to 4 s each on 4 vCPUs (AMD EPYC), summing to 60 s.", "Its runs, timed or not, include those on the perfect crystal, and any on an element, but not those behind its hull of competing phases."]}}